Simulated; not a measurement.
{"formula": "Ca2ZnGa", "space_group": "Amm2", "property": "electric field gradients and quadrupole couplings", "method": {"name": "r²SCAN", "program": "dft", "known_error": "In our tests on 74 crystals, 83 quadrupole couplings of various elements lay typically 10% from the measured ones, and within 25% four times in five, though small ones can be far off."}, "notes": ["The gradients are for atoms at rest. Vzz is the tensor's principal value of largest size. A coupling is the size of eQVzz/h, for the isotope's tabulated quadrupole moment Q (Stone, IAEA, INDC(NDS)-0833, 2021). A site's number counts its element's sites in the structure's order."], "caution": "Some of these results are doubtful; see the notes after them.", "structure": {"cell": {"a": 4.508, "b": 3.99, "c": 11.444}, "sites": [["Ca", "2a", 0, 0, 0], ["Ca", "2b", 0.5, 0, 0.2922], ["Zn", "2a", 0, 0, 0.7056], ["Ga", "2b", 0.5, 0, 0.5816]], "relaxed_in": "r²SCAN", "starting_structure": "a calculated one from the Open Quantum Materials Database"}, "values": {"sites": {"Ca1": {"Vzz_1e21_V_per_m2": 0.51, "asymmetry": 0.33, "isotope": "43Ca", "quadrupole_coupling_size_MHz": 0.507, "highest_NQR_line_MHz": 0.107}, "Ca2": {"Vzz_1e21_V_per_m2": 0.71, "asymmetry": 0.46, "isotope": "43Ca", "quadrupole_coupling_size_MHz": 0.696, "highest_NQR_line_MHz": 0.146}, "Zn": {"Vzz_1e21_V_per_m2": 7.0, "asymmetry": 0.58, "isotope": "67Zn", "quadrupole_coupling_size_MHz": 20.7, "highest_NQR_line_MHz": 5.86}, "Ga": {"Vzz_1e21_V_per_m2": 8.28, "asymmetry": 0.65, "Vzz_axis": "along b", "isotope": "69Ga", "quadrupole_coupling_size_MHz": 34.2, "highest_NQR_line_MHz": 18.3}}}, "ground_state": {"method": "r²SCAN", "program": "dft", "energy_above_hull_meV_per_atom": 23, "magnetic_order": "none"}, "notes_on_the_results": {"notes": ["By Löwdin's projections, Ga's p orbital along the axis of Vzz holds 0.81 electrons, and the two across it 1.09 each on average. These counts move charge from anions to cations, so they compare only between sites with like neighbours, and to about 0.03 electron. In our tests such counts followed large changes of a gradient, but not always those of about 10%.", "At Ca1, Ca2 and Zn, a coarser mesh of k-points may change the gradient by up to a quarter, or by 0.04 × 10²¹ V/m² where it is small."]}, "run_times": {"this_property": ["r²SCAN single point with electric field gradients, 2 runs (4 atoms): 13 s (3,900 k-points) and 59 s (9,996 k-points) on 16 vCPUs.", "r²SCAN single point (4 atoms, 2,112 k-points): 76 s on 4 vCPUs (Intel Xeon).", "Together these used 24 vCPU-minutes."]}}